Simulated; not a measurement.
{"title": "A matched pair for the selective deposition of Ru: Ru(dmbd)(CO)₃, with aniline as the inhibitor, on Ru(0001) and on Si₃N₄", "precursor": "Ru(dmbd)(CO)₃ [tricarbonyl(2,3-dimethylbutadiene)ruthenium]", "inhibitor": "aniline", "co-reactant": "H₂ [hydrogen]", "series": ["Selective deposition: each precursor, after aniline, on two surfaces. The first is bare Ru(0001), and the second is amorphous Si₃N₄ with 4.3 NH₂ and 4.3 NH per nm²", "Selective deposition: Ru(dmbd)(CO)₃ [tricarbonyl(2,3-dimethylbutadiene)ruthenium], after each inhibitor, on two surfaces. The first is bare Ru(0001), and the second is amorphous Si₃N₄ with 4.3 NH₂ and 4.3 NH per nm²"], "method": "Plane-wave PAW DFT, on periodic slabs. Learned potentials quenched any glass and proposed the poses and paths, and r²SCAN+rVV10 refined the lowest, so it gives the structures, bond lengths and charges. The other functionals' energies are single points on those structures, with hybrids only where the slab has a gap. A lower pose or path may exist, and only a few sorts of first reaction were searched. On a layer those were up to three sorts at what is left of the surface, and one attack on the inhibitor.", "known_errors": "Such calculations failed our test of whether they predict a measured selectivity. A kinetic rule, which we fixed beforehand, turned their energies into a call of growth on one surface, on the other, or with no selectivity. It was right for 22 of 50 published cases (44%), where always saying “no selectivity” is right for 25. Of the 25 selective cases it got 6 and had 3 backwards, and it called 9 of the other 25 selective. Where all the functionals agreed it was right for 19 of 38. On 24 further cases it got 11, as does that same guess. This tests the slabs, the energies and that rule together, and says nothing of any one energy's accuracy. The simpler comparisons of rates that are given here weren't tested themselves, and neither they nor the methods' agreement should be read as a forecast of whether or where a film grows. Each surface is one small, ideal patch, which is taken to stay as it is. A rate is that of the most reactive site that was found, however scarce, so a face with few such sites can seem as reactive as one with many. Steps, grain boundaries, dirt, later reactions, the precursor's decomposition in the gas and the growth of nuclei are left out, so a ratio of first steps' rates isn't a film's selectivity. This method's transition states missed our check against measurements: r²SCAN+rVV10 put 18 of 19, mostly of small molecules on silicon and metals, lower against the gas than experiments do, and was off by 0.38 eV on average (76% of their mean size, or 3.7 decades in a rate at 250 °C), and rev-vdW-DF2 by 0.30 eV (59%). A second check judged r²SCAN+rVV10's mean errors by pass marks that we fixed beforehand. Its measurements are mostly of small molecules, and its desorptions mostly of weakly bound ones, near 200 K. The 55 free-energy barriers to desorption from metals were 22% off, mostly too high, which passes, but is no better than guessing one value for all (rev-vdW-DF2 was 30% off, mostly too low, and misses). Without Au and Ag r²SCAN+rVV10's error is 32%, which would miss. The 31 on bare oxides and graphite were 18% off, which passes (rev-vdW-DF2 was 29% off, and misses). The 20 prefactors of desorption were 1.5 decades off, mostly too high, which only just passes, but is no better than guessing one value for all. The 16 free-energy barriers to a first reaction on metals were 26% off, mostly too low, which misses (rev-vdW-DF2 was 26% off, mostly too low, and misses). The 14 free-energy barriers to a layer's decomposition on metals were 51% off, mostly too high, which misses, and is no better than guessing one value for all (rev-vdW-DF2 was 50% off, and misses). The worst was four times too high, in a perfect layer that left its fragments no free site, and 3 more layers gave no value. The 10 chances that a precursor reacts at a collision were 4.2 decades off, too high in 8, which misses, and is no better than guessing one value for all (rev-vdW-DF2 was 4.0 decades off, too high in 8, and misses). About half of those references are our estimates from the dose that saturates a face, whereas the calculation is for its best site. The 12 chances that H₂ or CH₄ reacts at a collision with a metal were 1.6 decades off, too high in 12, which passes (rev-vdW-DF2 was 1.0 decades off, too high in 10, and passes). The 43 full layers' densities were 27% off, which misses. On metals the outcome was right for 42 of 43 molecules that react on heating, and 18 of 27 that leave whole, which misses. Another 5 of its slowest cases hadn't ended. No rate was checked for a precursor of Mo, Ru or Hf, on a native oxide, or for any precursor on a layer. The Si₃N₄ slab isn't in its lowest form. The values here count from the slab as it was prepared, unless they say otherwise.", "definitions": "Energies are electronic ones, in eV, with no zero-point term. A binding energy, a top and a reaction energy count from the surface and the molecule apart, and are negative where they lie lower. A reaction's top is its highest saddle, or what stands in for one, and its products may lie higher still. Its barrier is that top above the whole molecule's bound state, as it's given. No barrier was searched between that state and the gas or a path's start, so the desorption barrier is taken as the binding's size. A reaction's values are those of the site where its path was followed, and its product may lie lower at another. A table of the fastest reaction's rates takes each method's own fastest at each temperature. But on a layer each reaction's way in from the gas was followed too, and gives the top where it's the harder step. A layer's loss counts from the intact layer, with any co-reactant apart. It's that of one of the better-held molecules, so a weaker one may go sooner, and the last ones later. A method that has no value for it is given r²SCAN+rVV10's in the fates. Those and the uptakes are a freshly dosed layer's, before any co-reactant. A star marks what is bound to the surface, and ·H a molecule or ligand that has taken up a hydrogen.", "rates": {"about": "Rates are by transition-state theory, from each named method's energies on r²SCAN+rVV10's structures, with a value for each temperature. The spread is the range of the methods' logarithms. rev-vdW-DF2 and optB88-vdW are close kin, so their agreement shows little. Gases are ideal, with their translation, rigid rotation, symmetry number and spin. Calculated vibrations are r²SCAN+rVV10's harmonic ones, of the whole molecule and of the surface's light atoms that it engages. A small imaginary one counts as real, and any under 50 cm⁻¹ is raised to that. Estimated vibrations come from a rule of ours, which turns a gas's rigid motions into soft vibrations and is fitted to calculated ones, so their prefactors are only typical ones. On 919 calculated states, most of them outside that fit, it misses the free energy's thermal part by 12% on average (about 13-fold in a rate at 280 °C), and by far more with bulky ligands, so it's shifted to match a like calculated state where there is one. For a bulky precursor that is bonded or reacting on an insulator's layer, that shift instead comes from fits of ours to how tightly its structure is held, made on about 4,000 calculated states. With each face left out in turn, they miss those states' thermal part by 5% on average (about threefold in a rate at 250 °C). They're less sure in the most crowded states, and at a top that is no saddle. On a conductor's layer the same fits are used, and are less sure, since they were made on insulators. They're corrected there by half of their mean miss on the clean face, for that precursor or else for others. Every site is taken to cover 0.2 nm², to match the calculated one, to ignore its neighbours and to trap each molecule that strikes it while it's empty. Desorption follows from that by detailed balance. “At once” marks a constant over kT/h, about 10¹³ s⁻¹, where this theory fails and no spread is given. A reaction's rate is how fast an unreacted site is converted for good, if that were its only reaction. A product can fall back until its by-product leaves, or until a further step uses it up, which is assumed to take a second. Only the time that a site spends unreacted is counted, unless a reaction's note says otherwise, so a rate can exceed that step's. A reaction with no barrier, whose product lies below the bound molecule, is taken straight from the gas, with no wait as that molecule, so its rate is an upper limit. A layer's group that leaves as a molecule counts as lost only once it's in the gas. An H atom that splits off an arriving molecule on a metal is assumed not to return. The rate includes the wait for a molecule, so it can't exceed the collisions, and methods that all reach that limit may still differ on the barrier. Tunnelling, other conformers and a weakly bound molecule's free gliding are left out, so the spread isn't the whole error. These are single steps on an ideal face, and not rates of growth.", "celsius": [150, 250, 350], "pressures_Pa": {"precursor": 10, "inhibitor": 100, "co-reactant": 100}}, "surfaces": {"Ru(0001)": {"is": "bare Ru(0001)", "work_function_eV": {"r²SCAN+rVV10": 5.15}}, "Si₃N₄": {"is": "amorphous Si₃N₄ with 4.3 NH₂ and 4.3 NH per nm²", "note": "This is one patch of 1.2 nm² of one glass, whose sites differ from each other and from other patches'. Its top has tetrahedra that share an edge, which may be unusually reactive.", "slab's_band_edges_from_the_vacuum_eV": {"r²SCAN+rVV10": {"highest_filled": -4.53, "lowest_empty": -0.76}, "HSE06-D3(BJ)": {"highest_filled": -5.15, "lowest_empty": -0.75}}}}, "precursor_on_the_clean_surfaces": {"Ru(0001)": {"cell": "1.01 nm², 64 atoms before the gas, 3×3 k-points and 540 eV", "whole_molecule": {"held_by": "9 bonds between its C and the face's Ru, 3 bonds between its O and the face's Ru and 3 bonds between its Ru and the face's Ru", "shortest_distances_Å": {"its C to the face's Ru": 2.13, "its O to the face's Ru": 2.13, "its Ru to the face's Ru": 2.76}, "its_most_stretched_bond": "C–O, by 9%", "bader_charge_of_the_bound_molecule_e": -1.48, "binding_energy_eV": {"r²SCAN+rVV10": -4.14, "rev-vdW-DF2": -3.49, "optB88-vdW": -3.22, "spread": "0.92 eV (22%)"}, "vibrations": "calculated", "desorption": {"log10_prefactor_per_second_at_250_C": 20.8, "log10_rate_constant_per_second": {"r²SCAN+rVV10": [-28.4, -19.0, -12.6], "rev-vdW-DF2": [-20.7, -12.7, -7.4], "optB88-vdW": [-17.4, -10.1, -5.1], "spread": [11.0, 8.9, 7.5]}}}, "fastest_reaction_by_r²SCAN+rVV10_at_250_C": {"equation": "Ru(dmbd)(CO)₃ → Ru(dmbd)(CO)₂* + CO*", "doubts": ["Some of these results are doubtful; see the notes after them."], "sort": "scission of its Ru–CO bond", "bader_charge_of_the_gas's_atoms_at_its_end_e": -1.04, "vibrations": "calculated", "notes_on_the_results": {"doubts": ["No barrier was found on the path to its product, so its rate is an upper limit.", "Its reaction energy is that of a lower form of the product, to which no way was calculated."]}}, "other_reactions": [{"equation": "Ru(dmbd)(CO)₃ → C₉H₉O₃Ru* + H*, by C–H scission", "doubts": ["Some of these results are doubtful; see the notes after them."], "notes_on_the_results": {"doubts": ["In its product's settled form a further bond (Ru–C) is 43% longer than in the gas, and so has all but parted.", "Its reaction energy is that of a lower form of the product, to which no way was calculated."]}}]}, "Si₃N₄": {"cell": "1.16 nm², 105 atoms before the gas, 1×1 k-points and 540 eV", "doubts": ["Some of these results are doubtful; see the notes after them."], "whole_molecule": {"held_by": "no bond or hydrogen bond, going by distances", "shortest_distances_Å": {"its C to the face's H": 2.4}, "bader_charge_of_the_bound_molecule_e": -0.02, "binding_energy_eV": {"r²SCAN+rVV10": -0.78, "rev-vdW-DF2": -0.67, "optB88-vdW": -0.92, "HSE06-D3(BJ)": -0.88, "ωB97M-V": -0.84, "spread": "0.25 eV (32%)"}, "vibrations": "calculated", "desorption": {"log10_prefactor_per_second_at_250_C": 17.9, "log10_rate_constant_per_second": {"r²SCAN+rVV10": [9.8, 11.4, 12.4], "rev-vdW-DF2": [11.2, 12.5, "at once"], "optB88-vdW": [8.2, 10.1, 11.3], "HSE06-D3(BJ)": [8.6, 10.4, 11.6], "ωB97M-V": [9.1, 10.8, 11.9], "spread": [3.0, 2.4, null]}}}, "fastest_reaction_by_r²SCAN+rVV10_at_250_C": {"equation": "Ru(dmbd)(CO)₃ → Ru(dmbd)(CO)₂* + CO", "sort": "loss of its CO to the gas", "lengths_at_its_top_Å": {"Ru–C, parting": 1.86, "Ru–N, forming": 2.95}, "barrier_eV": {"rev-vdW-DF2": 1.71, "optB88-vdW": 1.68, "HSE06-D3(BJ)": 1.92, "ωB97M-V": 2.08}, "reaction_energy_with_the_by_product_in_the_gas_eV": {"r²SCAN+rVV10": 0.2, "rev-vdW-DF2": 0.27, "optB88-vdW": 0.02, "HSE06-D3(BJ)": 0.03, "ωB97M-V": -0.07, "spread": "0.34 eV (170%)"}, "desorption_barrier_of_the_by_product_eV": {"r²SCAN+rVV10": 0.16, "rev-vdW-DF2": 0.13, "optB88-vdW": 0.21, "HSE06-D3(BJ)": 0.18, "ωB97M-V": 0.16, "spread": "0.08 eV (50%)"}, "vibrations": "calculated", "log10_prefactor_per_second_at_250_C": 13.6}, "other_reactions": [{"equation": "Ru(dmbd)(CO)₃ → RuC₉H₁₀O₃(NH₂)*, with what it took from the face in brackets"}, {"equation": "N–H* + Ru(dmbd)(CO)₃ → N–Ru(CO)₃(dmbd·H)*", "notes_on_the_results": {"doubts": ["At 250 °C its product mostly falls back.", "A path with a saddle 0.88 eV lower was passed over, for its poorer product or its other stages."]}}], "notes_on_the_results": {"doubts": ["D3's coefficients for Ru switch near these structures, by a step of about 0.09 eV for each such atom, so HSE06-D3(BJ)'s values are less sure."]}}}, "inhibitor_on_the_clean_surfaces": {"Ru(0001)": {"cell": "1.01 nm², 64 atoms before the gas, 3×3 k-points and 510 eV", "whole_molecule": {"held_by": "3 bonds between its C and the face's Ru and 1 bond between its N and the face's Ru", "shortest_distances_Å": {"its C to the face's Ru": 2.15, "its N to the face's Ru": 2.21}, "its_most_stretched_bond": "C–C, by 4%", "bader_charge_of_the_bound_molecule_e": -0.29, "binding_energy_eV": {"r²SCAN+rVV10": -3.48, "rev-vdW-DF2": -3.03, "optB88-vdW": -2.75, "spread": "0.73 eV (21%)"}, "vibrations": "calculated", "desorption": {"log10_prefactor_per_second_at_250_C": 19.0, "log10_rate_constant_per_second": {"r²SCAN+rVV10": [-22.2, -14.3, -8.9], "rev-vdW-DF2": [-16.8, -10.0, -5.3], "optB88-vdW": [-13.5, -7.2, -3.0], "spread": [8.7, 7.1, 5.9]}}}, "fastest_reaction_by_r²SCAN+rVV10_at_250_C": {"equation": "aniline → NHPh* + H*, by N–H scission", "doubts": ["Some of these results are doubtful; see the notes after them."], "sort": "scission of its N–H bond", "lengths_at_its_top_Å": {"N–H, parting": 1.45}, "bader_charge_of_the_gas's_atoms_at_its_end_e": -1.01, "barrier_eV": {"r²SCAN+rVV10": 0.95, "rev-vdW-DF2": 0.91, "optB88-vdW": 0.94, "spread": "0.04 eV (4%)"}, "top_eV": {"r²SCAN+rVV10": -2.53, "rev-vdW-DF2": -2.12, "optB88-vdW": -1.8, "spread": "0.73 eV (29%)"}, "vibrations": "calculated and estimated", "log10_prefactor_per_second_at_250_C": 13.3, "notes_on_the_results": {"doubts": ["By r²SCAN+rVV10 at 250 °C its H could return within a second, so its rate holds only if that H is carried off.", "Its reaction energy is that of a lower form of the product, to which no way was calculated."]}}, "log10_rate_of_the_fastest_reaction_per_site_per_second": {"r²SCAN+rVV10": [5.3, 5.3], "rev-vdW-DF2": [4.6, 5.3, 5.3], "optB88-vdW": [5.3, 5.3]}, "other_reactions": [{"equation": "aniline → C₆H₆N* + H*, by C–H scission"}]}, "Si₃N₄": {"cell": "1.16 nm², 105 atoms before the gas, 1×1 k-points and 510 eV", "whole_molecule": {"held_by": "1 hydrogen bond between its H and the face's N", "shortest_distances_Å": {"its H to the face's N": 2.11}, "bader_charge_of_the_bound_molecule_e": -0.02, "binding_energy_eV": {"r²SCAN+rVV10": -0.89, "rev-vdW-DF2": -0.82, "optB88-vdW": -0.97, "HSE06-D3(BJ)": -0.98, "ωB97M-V": -0.91, "spread": "0.16 eV (18%)"}, "vibrations": "calculated", "desorption": {"log10_prefactor_per_second_at_250_C": 17.1, "log10_rate_constant_per_second": {"r²SCAN+rVV10": [7.8, 9.6, 10.8], "rev-vdW-DF2": [8.7, 10.3, 11.4], "optB88-vdW": [6.8, 10.1], "HSE06-D3(BJ)": [6.8, 10.1], "ωB97M-V": [7.6, 9.4, 10.7]}}}, "fastest_reaction_by_r²SCAN+rVV10_at_250_C": {"equation": "aniline → NHPh* + H*, by N–H scission, opening one of the face's Si–N bonds", "sort": "scission of its N–H bond", "lengths_at_its_top_Å": {"N–H, parting": 1.36, "N–Si, parting": 1.89, "H–N, forming": 1.26, "N–Si, forming": 2.05}, "bader_charge_of_the_gas's_atoms_at_its_end_e": -0.46, "barrier_eV": {"r²SCAN+rVV10": 1.58, "rev-vdW-DF2": 1.53, "optB88-vdW": 1.59, "HSE06-D3(BJ)": 1.59, "ωB97M-V": 1.71, "spread": "0.18 eV (11%)"}, "top_eV": {"r²SCAN+rVV10": 0.69, "rev-vdW-DF2": 0.71, "optB88-vdW": 0.62, "HSE06-D3(BJ)": 0.61, "ωB97M-V": 0.8, "spread": "0.19 eV (28%)"}, "vibrations": "calculated", "log10_prefactor_per_second_at_250_C": 11.9}, "log10_rate_of_the_fastest_reaction_per_site_per_second": {"r²SCAN+rVV10": [-8.0, -6.9, -7.6], "rev-vdW-DF2": [-8.3, -7.6, -8.0], "optB88-vdW": [-7.1, -6.1, -6.9], "HSE06-D3(BJ)": [-7.1, -6.0, -6.8], "ωB97M-V": [-9.3, -7.6, -7.5], "spread": [2.2, 1.6, 1.2]}, "other_reactions": [{"equation": "NH₂* + aniline → NHPh* + NH₃", "r²SCAN+rVV10": {"reaction_energy_with_the_by_product_in_the_gas_eV": -0.27}}]}}, "inhibitor_layers": {"Ru(0001)": {"form": "a layer of C₆H₆N from aniline, held by N–Ru and C–Ru bonds (aniline → C₆H₆N* + ½ H₂)", "molecules_in_the_cell": 3, "molecules_per_nm2": 1.9, "height_Å": 2.6, "bonds_to_the_face": {"N–Ru": {"for_each_molecule": 1.0, "mean_Å": 2.14}, "C–Ru": {"for_each_molecule": 4.7, "mean_Å": 2.28}}, "share_of_the_face_hidden_from_above": 0.74, "widest_opening_from_above_Å": 3.6, "widest_opening_with_one_missing_Å": 6.8, "energy_of_adding_the_first_eV": {"r²SCAN+rVV10": -2.85, "rev-vdW-DF2": -2.47, "optB88-vdW": -2.26, "spread": "0.59 eV (21%)"}, "loss_by_H₂": {"equation": "C₆H₆N* + H₂ → aniline + H*", "doubts": ["Some of these results are doubtful; see the notes after them."], "top_eV": {"rev-vdW-DF2": -0.07, "optB88-vdW": 0.04}, "note": "In r²SCAN+rVV10 its top is crossed far faster than this, and the rate is set by the escape of what leaves.", "reaction_energy_with_the_by_product_adsorbed_eV": {"rev-vdW-DF2": -0.86, "optB88-vdW": -0.77}, "reaction_energy_with_the_by_product_in_the_gas_eV": {"r²SCAN+rVV10": 1.84, "rev-vdW-DF2": 1.58, "optB88-vdW": 1.45, "spread": "0.39 eV (21%)"}, "vibrations": "calculated", "log10_rate_per_molecule_per_second": {"r²SCAN+rVV10": [-14.5, -9.3, -6.3], "rev-vdW-DF2": [-10.7, -6.8], "optB88-vdW": [-9.2, -5.6, -3.2]}, "notes_on_the_results": {"doubts": ["The layer is crowded, in that its weakest molecule gains 0.5 eV less than a lone one in r²SCAN+rVV10. Any one molecule's loss can relieve that, so a fast loss may only thin the layer."]}}}, "Si₃N₄": {"no_layer": "No layer was built, since by r²SCAN+rVV10 the whole molecule leaves within a second even at 100 °C, and no reaction that was found would leave a lasting product within an hour at 1 kPa and up to 400 °C."}}, "precursor_on_a_full_layer": {"Ru(0001)": {"cell": "1.57 nm², with 139 atoms in the slab and its layer, 2×2 k-points and a cutoff of 540 eV", "whole_molecule": {"held_by": "no bond or hydrogen bond, going by distances", "shortest_distances_Å": {"its H to the face's Ru": 2.77}, "height_of_its_Ru_above_the_undisturbed_layer's_highest_heavy_atom_Å": 3.2, "bader_charge_of_the_bound_molecule_e": -0.06, "binding_energy_eV": {"r²SCAN+rVV10": -0.89, "rev-vdW-DF2": -0.71, "optB88-vdW": -0.94, "spread": "0.23 eV (26%)"}, "vibrations": "estimated", "desorption": {"log10_prefactor_per_second_at_250_C": 18.4, "log10_rate_constant_per_second": {"r²SCAN+rVV10": [9.2, 11.0, 12.2], "rev-vdW-DF2": [11.3, 12.7, "at once"], "optB88-vdW": [8.5, 10.4, 11.7], "spread": [2.8, 2.3, null]}}}, "fastest_reaction_by_r²SCAN+rVV10_at_250_C": {"equation": "Ru(dmbd)(CO)₃ → C₉H₉O₃Ru* + H*, by C–H scission, where the product has changes beyond this equation (1 more C–H bond parted)", "doubts": ["Some of these results are doubtful; see the notes after them."], "sort": "scission of one of its C–H bonds", "lengths_at_its_top_Å": {"C–H, parting": 1.46}, "barrier_eV": "Its top lies below the bound state that is given.", "reaction_energy_eV": {"r²SCAN+rVV10": -3.0, "rev-vdW-DF2": -2.37, "optB88-vdW": -2.13, "spread": "0.87 eV (29%)"}, "vibrations": "estimated", "notes_on_the_results": {"doubts": ["Its saddle wasn't followed down to the reactants and the products.", "Other bonds changed too, or an inhibitor was pushed up, and the energies include that."]}}, "notes_on_the_results": {"doubts": ["The whole precursor binds more strongly once it has entered between the inhibitors, which is listed as a reaction."]}}}, "precursor_on_a_layer_with_one_molecule_missing": {"Ru(0001)": {"cell": "1.57 nm², with 126 atoms in the slab and its layer, 2×2 k-points and a cutoff of 540 eV", "not_searched": ["No further reaction was searched, since in the learned potential the precursor reacts freely with the face itself."], "whole_molecule": {"held_by": "bonding of its C to the face's Ru, bonding of its Ru to the face's Ru and bonding of its O to the face's Ru", "shortest_distances_Å": {"its C to the face's Ru": 1.97}, "height_of_its_Ru_above_the_undisturbed_layer's_highest_heavy_atom_Å": 0.2, "bader_charge_of_the_bound_molecule_e": -1.68, "binding_energy_eV": {"r²SCAN+rVV10": -4.36, "rev-vdW-DF2": -3.71, "optB88-vdW": -3.51, "spread": "0.85 eV (19%)"}, "vibrations": "estimated", "desorption": {"log10_prefactor_per_second_at_250_C": 21.0, "log10_rate_constant_per_second": {"r²SCAN+rVV10": [-30.0, -20.2, -13.6], "rev-vdW-DF2": [-22.3, -14.0, -8.4], "optB88-vdW": [-19.9, -12.1, -6.8], "spread": [10.1, 8.1, 6.8]}}}, "fastest_reaction_by_r²SCAN+rVV10_at_250_C": {"equation": "Ru(dmbd)(CO)₃ → Ru(dmbd)(CO)₂* + CO*", "doubts": ["Some of these results are doubtful; see the notes after them."], "sort": "scission of its Ru–CO bond", "reaction_energy_eV": {"r²SCAN+rVV10": -4.82, "rev-vdW-DF2": -4.16, "optB88-vdW": -4.04, "spread": "0.78 eV (16%)"}, "vibrations": "estimated", "notes_on_the_results": {"doubts": ["No barrier was found on the path to its product, so its rate is an upper limit.", "That nothing hinders its way from the gas is the learned potential's finding alone."]}}, "other_reactions": [{"equation": "Ru(dmbd)(CO)₃ → its products* (Ru–C parted)", "doubts": ["Some of these results are doubtful; see the notes after them."], "r²SCAN+rVV10": {"reaction_energy_eV": -4.14}, "notes_on_the_results": {"doubts": ["No barrier was found.", "At 250 °C its product mostly falls back.", "That nothing hinders its way from the gas is the learned potential's finding alone."]}}]}}, "comparison": {"about": "These are calculated steps on ideal slabs, and no forecast of whether or where a film grows, even where the methods agree. A rule that we built on such steps called 22 of 50 published cases of selective deposition rightly (44%), where always saying “no selectivity” gets 25. What follows comes from the same states as the rates above. The precursor's uptake is how often an empty site gains it for at least a second. Where the bound molecule stays that long, every collision is assumed to count, less any that a calculated saddle before that state turns back. Otherwise it's the collisions times the chance of its likeliest reaction that leaves its central atom there. It has a range where a product can fall back or carry that atom off, or where the whole molecule, if it ignored its neighbours, would fill most sites but leaves within a second, as the further step that uses that state up takes a second or no time. Where r²SCAN+rVV10 has a by-product leave within that second, its calculated exit is the further step, and gives no range. By our own criterion the inhibitor stays where a lone molecule takes the layer's form within 100 s at 100 Pa, and then can't return to the gas within a second. A form that loses an H to a metal, or an acidic one to a bare metallic nitride's N or a metal's adsorbed O (whose hop to the metal is assumed), stays instead unless it's over 0.2 eV uphill in free energy, with that H adsorbed or gone as H₂ at 0.1 Pa, and always where we lack the H's energy. The layer is then taken to be complete, unless heat removes one of its molecules, or takes one over the top of a scission on a metal (other than a β hydrogen's), within a second, which may only thin it, and the precursor then has no rate. Nor has it where a form that wouldn't last crosses such a top, or loses one of two fragments other than H, sooner than it returns to the gas. Otherwise, where no form stays the surface is taken to be clean, though a few molecules may still break there, and where only another form does, whose layer wasn't calculated, the precursor has no rate. A layer is full by our own cut-off on what a further molecule gains, and a missing molecule's site is as it was before the inhibitor came. Further bonds, cross-links and reactions of a molecule's leftover ligands are left out, and only a few sorts of loss were searched. A form that has given off a by-product is assumed not to return, though on a hydroxylated oxide it might, by taking a neighbouring OH's proton.", "the_inhibitor's_fate": {"Ru(0001)": {"note": "These leave out its decomposition, which has no calculated rate.", "r²SCAN+rVV10": ["stays unless it decomposes", "stays unless it decomposes", "stays unless it decomposes"], "rev-vdW-DF2": ["stays unless it decomposes", "stays unless it decomposes", "stays unless it decomposes"], "optB88-vdW": ["stays unless it decomposes", "stays unless it decomposes", "stays unless it decomposes"]}, "Si₃N₄": {"r²SCAN+rVV10": ["reacts too slowly to stay", "reacts too slowly to stay", "reacts too slowly to stay"], "rev-vdW-DF2": ["reacts too slowly to stay", "reacts too slowly to stay", "reacts too slowly to stay"], "optB88-vdW": ["reacts too slowly to stay", "reacts too slowly to stay", "reacts too slowly to stay"], "HSE06-D3(BJ)": ["reacts too slowly to stay", "reacts too slowly to stay", "reacts too slowly to stay"], "ωB97M-V": ["reacts too slowly to stay", "reacts too slowly to stay", "reacts too slowly to stay"]}}, "log10_of_the_precursor's_uptake_on_Ru(0001)_over_that_on_Si₃N₄": {"without the inhibitor": {"rev-vdW-DF2": [17.5, 15.0, 13.3], "optB88-vdW": [14.2, 12.3, 11.0]}}, "at_250_C": {"the inhibitor": "By r²SCAN+rVV10, on Ru(0001) the inhibitor stays unless it decomposes, and on Si₃N₄ it reacts too slowly to stay. On Ru(0001) one more molecule would still lower the free energy, by about 0.2 eV, so a real layer may be denser, and may block better. On Ru(0001) no rate is given for the layer's loss by heat. The film's own surface is like Ru(0001), so in this model further doses of the inhibitor would fare on the film as they do there.", "without the inhibitor": "By r²SCAN+rVV10, on Ru(0001) the precursor binds by 4.1 eV and stays, and is assumed to be taken up at every collision, which is an upper limit, as any barrier on its way in is left out. On Si₃N₄ the precursor is taken up by reacting (Ru(dmbd)(CO)₃ → Ru(dmbd)(CO)₂* + CO), at under 10^-10 s⁻¹. Its calculated uptake is at least tenfold faster on Ru(0001) by all 3 methods."}}, "run_times": {"about": "Measured hours of all the calculations that this pair draws on, most of which other records share. A card is a GPU.", "programs": ["dft", "dft", "PET-MAD-S 1.6.0", "dft-python", "simple-dftd3 1.7"], "r²SCAN+rVV10": {"core_hours": 1298.39, "card_hours": 0.61}, "rev-vdW-DF2": {"core_hours": 206.22}, "optB88-vdW": {"core_hours": 202.32}, "HSE06-D3(BJ)": {"core_hours": 0.15, "card_hours": 0.12}, "ωB97M-V": {"core_hours": 0.4, "card_hours": 0.23}, "searches, and other runs": {"core_hours": 501.61, "card_hours": 0.25}}}